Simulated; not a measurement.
{"formula": "CuIn5Se4S4", "space_group": "P-42m", "property": "relaxed structure and formation energy", "method": {"name": "r²SCAN+rVV10", "program": "dft", "known_error": "On compounds with a large volume per atom in our tests, it missed measured formation enthalpies by 0.06 eV per atom and volumes by 1.7% on average. Its competing phases and elements may have used any of our builds. Put on one zero, their energies agreed within 0.13 meV per atom in nine of ten, but about one magnetic run in fifty ended in another state."}, "notes": ["A learned potential took the relaxation's first steps, and DFT finished it. No distortion of lower symmetry was looked for, except any that an order of spins or orbitals brings, so the crystal may be unstable against one.", "The hull is built from a list of measured and predicted phases of these elements, in the same method. Most of those were relaxed by a learned potential and then loosely by DFT, which in a few left the potential's cell as it was.", "In our tests the cohesive energies of 22 transition metals missed by 0.4 eV per atom on average, and a compound carries its elements' errors in proportion.", "A label such as In1 counts that element's sites, in the structure's order.", "The formation energy is relative to fcc Cu, fcc In, trigonal Se and orthorhombic S₈.", "Our list of phases has no other structure of this formula, so none was compared.", "r²SCAN+rVV10 puts Cu's and Ag's filled d levels too high, so such a compound's gap is typically 0.6 to 1.1 eV too narrow, and can close."], "caution": "Some of these results are doubtful; see the notes after them.", "values": {"formation_energy_eV_per_atom": -0.661, "energy_above_hull_meV_per_atom": 32, "cohesive_energy_eV_per_atom": 3.55, "band_gap_eV": 0.6, "gap_is_direct": true, "least_direct_gap_eV": 0.6, "density_g_per_cm3": 4.98, "volume_Å3_per_atom": 25.77, "magnetic_order": "none", "dimensions_of_bonding": 3, "is_polar": false, "nearest_neighbours_Å": {"Cu–S": 2.31, "In–S": 2.45, "In–Se": 2.6}, "neighbours": {"Cu": "4 S at 2.31 Å [CuS₄ tetrahedron, angles 104 to 121°]", "In1": "4 Se at 2.60 Å [InSe₄ tetrahedron, angles 106 to 117°]", "In2": "2 S at 2.45 Å and 2 Se at 2.64 Å [InS₂Se₂ tetrahedron, angles 99 to 116°]", "Se": "3 In (1 at 2.60 and 2 at 2.64 Å)", "S": "1 Cu at 2.31 Å and 2 In at 2.45 Å"}, "shortest_distances_of_other_pairs_Å": {"Cu–In": 3.8}, "lowest_mixture_of_other_formulas": [{"formula": "CuIn5S8", "space_group": "F-43m", "share_of_atoms": 0.5, "formation_energy_eV_per_atom": -0.748, "structure_is_from": "the Materials Project"}, {"formula": "CuIn5Se8", "space_group": "C2", "share_of_atoms": 0.5, "formation_energy_eV_per_atom": -0.638, "structure_is_by_analogy": true}], "energy_above_that_mixture_meV_per_atom": 32}, "measured": ["Measured on CuIn5S4Se4 (phase not stated): band gap 1.3 eV (film, spray pyrolysis).", "Measured on CuIn5S4Se4 (phase not stated): band gap 1.3 eV (film, spray-pyrolysed)."], "structure": {"cell": {"a": 5.673, "c": 11.212}, "sites": [["Cu", "1a", 0, 0, 0], ["In", "1b", 0.5, 0.5, 0.5], ["In", "4m", 0, 0.5, 0.2256], ["Se", "4n", 0.2243, 0.2243, 0.3782], ["S", "4n", 0.2512, 0.2512, 0.8993]], "relaxed_in": "r²SCAN+rVV10", "before_relaxation": {"source": "a calculated one, made by putting other elements into a structure from the Materials Project or the Crystallography Open Database and relaxing it with the learned potential PET-OMat", "space_group": "P-42m", "cell": {"a": 5.78, "c": 11.527}, "sites": [["Cu", "1a", 0, 0, 0], ["In", "1b", 0.5, 0.5, 0.5], ["In", "4m", 0, 0.5, 0.2268], ["Se", "4n", 0.2277, 0.2277, 0.3771], ["S", "4n", 0.2446, 0.2446, 0.8951]]}}, "notes_on_the_results": {"notes": ["With a gap as narrow as this crystal's, r²SCAN+rVV10 can put the wrong valley lowest, as it does in Ge.", "Through its 4 S, Cu shares corners with 8 In. Through its 4 Se, In1 shares corners with 8 In (In–Se–In 106°). Through its 2 Se and 2 S, In2 shares corners with 2 Cu and 6 In (In–S/Se–In 99 to 110°).", "No moments survive from a start with parallel spins.", "The band gap is direct, at Γ."]}, "run_times": {"relaxation_and_ground_state": ["The learned potential PET-MAD, first guess at the structure, which DFT may not use (14 atoms): 11 s on 4 vCPUs (Intel Xeon).", "r²SCAN+rVV10 single point, 3 runs (14 atoms): from 26 s (32 k-points, spin-polarised) to 34 s (128 k-points) on 4 vCPUs (AMD EPYC), summing to 89 s.", "r²SCAN+rVV10 relaxation (14 atoms, 75 k-points, 5 steps): 15 s on 16 vCPUs (AMD EPYC).", "r²SCAN+rVV10 single point with band energies (14 atoms, 64 k-points, bands at 58 k-points): 18 s on 16 vCPUs (AMD EPYC).", "r²SCAN+rVV10 single point with band energies (14 atoms, 64 k-points, bands at 10 k-points): 24 s on 4 vCPUs (AMD EPYC).", "Together these used 17 vCPU-minutes."]}}